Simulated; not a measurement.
{"formula": "KSrBiCl6", "space_group": "P-31c", "property": "band gap", "method": {"name": "HSE06, without phonons or spin–orbit coupling, but for the values that name the coupling", "program": "dft", "known_error": "In our tests on 56 compounds of Tl, Pb or Bi, HSE06 without spin–orbit coupling missed the measured gap by 0.5 eV on average, and was usually too wide."}, "notes": ["The change that spin–orbit coupling makes to the gap is from HSE06 made self-consistent with it.", "In our tests on 16 gaps under 4 eV, HSE06 with the coupling was 0.2 eV narrower than measured on average, and it can be 1 eV narrower in an ionic crystal."], "structure": {"cell": {"a": 7.329, "c": 12.602}, "sites": [["K", "2b", 0, 0, 0], ["Sr", "2c", "1/3", "2/3", 0.25], ["Bi", "2d", "2/3", "1/3", 0.25], ["Cl", "12i", 0.0174, 0.37, 0.6284]], "relaxed_in": "r²SCAN+rVV10", "starting_structure": "a calculated one from the Alexandria database"}, "values": {"band_gap_eV": 5.27, "gap_type": "indirect, but nearly direct", "valence_top_at": "M", "conduction_bottom_at": "Γ", "least_direct_gap_eV": 5.3, "least_direct_gap_at": "Γ", "band_gap_with_spin_orbit_eV": 4.09, "gap_type_with_spin_orbit": "direct, or nearly so", "least_direct_gap_with_spin_orbit_eV": 4.09}, "ground_state": {"method": "r²SCAN+rVV10", "program": "dft", "energy_above_hull_meV_per_atom": 49, "band_gap_eV": 4.71, "band_gap_with_spin_orbit_eV": 3.54, "magnetic_order": "none"}, "run_times": {"this_property": ["HSE06 single point with band energies, 2 runs (18 atoms, 12 k-points): 10 s (bands at 1 k-point) and 24 s (bands at 4 k-points) on 16 vCPUs (AMD EPYC).", "HSE06+SOC single point with band energies (18 atoms, 12 k-points, bands at 1 k-point): 1.8 min on 32 vCPUs (Intel Xeon).", "Together these used 65 vCPU-minutes."]}}